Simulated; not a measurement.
{"material": "phosphorene on CdPSe₃", "family": "stacked monolayers of unlike semiconductors", "design": {"first": "CdPSe3", "second": "phosphorene"}, "what": "The band offsets of one monolayer on another. The barrier for an electron is the second sheet's conduction edge less the first's, and for a hole the first's valence edge less the second's. Where a sheet's two faces are of different elements, the one named last faces the other sheet. A polar sheet's free structure may be given either way up. No sheet's stability was tested. Structures are Cartesian, in Å.", "method": "Each free sheet is relaxed in r²SCAN+rVV10 within its structure type, after a rough relaxation in PBEsol. Its band edges against the vacuum are HSE06's, with r²SCAN's shift by spin–orbit coupling. A slightly strained common cell, relaxed in r²SCAN+rVV10, adds the dipole that joining makes. It stands for a twisted or incommensurate stack, on which the spacing and binding depend. The sheets' mixing of states and screening of each other are left out, as are excitons, and an alloy is one ordered cell. All is in VASP, without spin polarisation.", "check_against_measurements": {"summary": "No barrier for electrons was scored against a measurement in this family. Five between dichalcogenides of Mo, W or Pt were missed by 0.07 eV on average (Baranowski 2017, Li 2021, Catanzaro 2023, Zhao 2024, Zhang 2025). The one that was found for another sheet, from MoS₂ into BN, is converted from two measurements for holes that disagree (Xing 2020, Huberich 2026), and the calculation is 1.3 eV under their mean. The barrier for holes failed its check, mostly through doubtful measurements that it missed by up to 2.8 eV, as from WSe₂ into SnS₂ (Zribi 2019). It was 0.4 to 0.5 eV too small into BN from three dichalcogenides (Ulstrup 2019, Sushko 2020, Magorrian 2022), and 0.4 too large from MoSe₂ into PbI₂ (Xiao 2020). From WS₂ into GaS it is 0.97 eV, against 0.58 for stoichiometric GaS and 0.92 for a sulphur-poor film (Lu 2021). The least change below is a guess from those misses. No binding energy was checked.", "properties": {"barrier for electrons": {"bar": "unchecked", "least_change_taken_as_resolved": "0.6 eV"}}, "failed": {"barrier for holes": "an error in a change of 1.12 eV, against a bar of 0.35 and 1.07 for predicting no change, mostly through three doubtful measurements among nine"}}, "caution": "Some of these results are doubtful; see the notes after them.", "first": {"name": "CdPSe3", "formula": "CdPSe3", "structure_type": "a honeycomb of cations around pairs of P, like FePS₃", "edges_against_the_facing_vacuum_eV": {"r2SCAN": {"valence": -5.884, "conduction": -4.01}, "HSE06": {"valence": -6.225, "conduction": -3.851}, "HSE06_with_spin_orbit_shift": {"valence": -6.217, "conduction": -3.848}}, "edges_in_this_cell's_zone": ["K", "Γ"], "gap_eV": 2.368, "least_direct_gap_eV": 2.608, "vacuum_rise_from_far_to_facing_side_eV": 0.0, "before_relaxing": {"symbols": ["Cd", "Cd", "Se", "Se", "Se", "Se", "Se", "Se", "P", "P"], "cell": [[6.65399, 0.0, 0.0], [-3.326995, 5.762524, 0.0], [0.0, 0.0, 17.541777]], "positions": [[0.0, 0.0, 8.876897], [3.326995, 1.920841, 8.66488], [-1.003358, 1.968342, 7.0], [1.120682, 2.036079, 10.541777], [-1.120682, 5.647286, 7.0], [-2.124039, 3.773946, 10.541777], [1.003358, 5.715023, 10.541777], [2.124039, 3.90942, 7.0], [0.0, 3.841683, 7.637101], [0.0, 3.841683, 9.904676]]}, "relaxed": {"symbols": ["Cd", "Cd", "Se", "Se", "Se", "Se", "Se", "Se", "P", "P"], "cell": [[6.523914, 1e-06, 0.0], [-3.261958, 5.649875, 0.0], [0.0, 0.0, 17.546954]], "positions": [[0.0, 0.0, 8.832811], [3.261957, 1.883292, 8.714143], [-1.013118, 1.935481, 7.0], [1.079222, 1.973647, 10.546954], [-1.079223, 5.559521, 7.0], [-2.09234, 3.728418, 10.546954], [1.013117, 5.597686, 10.546954], [2.09234, 3.804749, 7.0], [-0.0, 3.766584, 7.644017], [-0.0, 3.766584, 9.902937]]}}, "second": {"name": "phosphorene", "formula": "P", "structure_type": "puckered, like black phosphorus", "edges_against_the_facing_vacuum_eV": {"r2SCAN": {"valence": -5.189, "conduction": -4.121}, "HSE06": {"valence": -5.442, "conduction": -3.887}, "HSE06_with_spin_orbit_shift": {"valence": -5.441, "conduction": -3.887}}, "edges_in_this_cell's_zone": ["0.09 Å⁻¹ from Γ", "Γ"], "gap_eV": 1.554, "least_direct_gap_eV": 1.555, "vacuum_rise_from_far_to_facing_side_eV": 0.0, "before_relaxing": {"symbols": ["P", "P", "P", "P"], "cell": [[3.2956, 0.0, 0.0], [0.0, 4.5368, 0.0], [0.0, 0.0, 16.0972]], "positions": [[0.0, 0.362944, 9.0972], [1.6478, 1.905456, 9.0972], [1.6478, 2.631344, 7.0], [0.0, -0.362944, 7.0]]}, "relaxed": {"symbols": ["P", "P", "P", "P"], "cell": [[3.280529, 0.0, 0.0], [0.0, 4.582374, 0.0], [0.0, 0.0, 16.082284]], "positions": [[0.0, 0.414175, 9.082284], [1.640265, 1.877012, 9.082284], [1.640265, 2.705361, 7.0], [0.0, 4.168199, 7.0]]}}, "alignment": "type II, with electrons in CdPSe₃ and holes in phosphorene, 1.54 eV apart", "barriers_from_first_into_second_eV": {"electron": 0.013, "hole": -0.828}, "stack": {"principal_strains": [[-0.0003, -0.0102], [0.0105, 0.0003]], "spacing_A": 3.533, "rigid_binding_meV_per_A2": 15.42, "rise_of_second_sheet_by_the_dipole_eV": 0.052, "before_relaxing": {"symbols": ["Cd", "Cd", "Se", "Se", "Se", "Se", "Se", "Se", "P", "P", "Cd", "Cd", "Se", "Se", "Se", "Se", "Se", "Se", "P", "P", "Cd", "Cd", "Se", "Se", "Se", "Se", "Se", "Se", "P", "P", "Cd", "Cd", "Se", "Se", "Se", "Se", "Se", "Se", "P", "P", "Cd", "Cd", "Se", "Se", "Se", "Se", "Se", "Se", "P", "P", "P", "P", "P", "P", "P", "P", "P", "P", "P", "P", "P", "P", "P", "P", "P", "P", "P", "P", "P", "P", "P", "P", "P", "P", "P", "P", "P", "P", "P", "P", "P", "P", "P", "P", "P", "P", "P", "P", "P", "P", "P", "P", "P", "P", "P", "P", "P", "P"], "cell": [[11.285487, 0.0, 0.0], [5.5496, 16.158191, 0.0], [0.0, 0.0, 22.977238]], "positions": [[11.210972, 12.926553, 8.832811], [7.449143, 12.926553, 8.714143], [11.133197, 10.764106, 7.0], [9.29862, 11.767807, 10.546954], [9.398752, 7.622022, 7.0], [11.183263, 8.691214, 10.546954], [7.564176, 8.625724, 10.546954], [7.514109, 10.698617, 7.0], [9.348686, 9.694915, 7.644017], [9.348686, 9.694915, 9.902937], [11.24823, 6.463277, 8.832811], [7.4864, 6.463277, 8.714143], [11.170454, 4.30083, 7.0], [9.335877, 5.304531, 10.546954], [9.43601, 1.158745, 7.0], [11.22052, 2.227937, 10.546954], [7.601434, 2.162447, 10.546954], [7.551367, 4.23534, 7.0], [9.385943, 3.231638, 7.644017], [9.385943, 3.231638, 9.902937], [5.586857, 9.694915, 8.832811], [13.110515, 9.694915, 8.714143], [5.509082, 7.532468, 7.0], [3.674505, 8.536169, 10.546954], [3.774637, 4.390384, 7.0], [5.559148, 5.459576, 10.546954], [1.940061, 5.394086, 10.546954], [13.175482, 7.466978, 7.0], [3.724571, 6.463277, 7.644017], [3.724571, 6.463277, 9.902937], [5.624115, 3.231638, 8.832811], [1.862286, 3.231639, 8.714143], [5.546339, 1.069191, 7.0], [3.711762, 2.072892, 10.546954], [9.361495, 14.085299, 7.0], [11.146005, 15.15449, 10.546954], [7.526918, 15.089, 10.546954], [1.927252, 1.003702, 7.0], [3.761828, 0.0, 7.644017], [3.761828, 0.0, 9.902937], [0.0, 0.0, 8.832811], [7.523658, 0.0, 8.714143], [5.471824, 13.995744, 7.0], [14.922735, 14.999445, 10.546954], [3.73738, 10.85366, 7.0], [5.52189, 11.922852, 10.546954], [13.188291, 11.857362, 10.546954], [13.138224, 13.930255, 7.0], [14.9728, 12.926553, 7.644017], [14.9728, 12.926553, 9.902937], [9.360441, 2.619624, 13.894954], [7.216284, 3.10644, 13.894954], [6.53907, 2.619625, 15.977238], [6.291351, 0.413408, 15.977238], [11.163736, 16.084783, 13.894954], [3.469979, 0.413408, 13.894954], [8.342364, 16.084784, 15.977238], [8.094646, 13.878567, 15.977238], [11.210308, 8.005688, 13.894954], [9.066151, 8.492504, 13.894954], [8.388937, 8.005689, 15.977238], [8.141218, 5.799472, 15.977238], [7.464003, 5.312656, 13.894954], [5.319846, 5.799472, 13.894954], [4.642631, 5.312657, 15.977238], [4.394913, 3.10644, 15.977238], [3.717698, 2.619624, 13.894954], [1.57354, 3.10644, 13.894954], [12.181814, 2.619625, 15.977238], [0.648607, 0.413408, 15.977238], [16.806479, 16.084783, 13.894954], [9.112723, 0.413408, 13.894954], [13.985108, 16.084784, 15.977238], [13.737389, 13.878567, 15.977238], [13.060174, 13.391751, 13.894954], [10.916017, 13.878568, 13.894954], [10.238803, 13.391752, 15.977238], [9.991084, 11.185536, 15.977238], [9.313869, 10.69872, 13.894954], [7.169712, 11.185536, 13.894954], [6.492498, 10.698721, 15.977238], [6.244779, 8.492504, 15.977238], [5.567564, 8.005688, 13.894954], [3.423407, 8.492504, 13.894954], [14.03168, 8.005689, 15.977238], [2.498474, 5.799472, 15.977238], [13.106746, 5.312656, 13.894954], [10.962589, 5.799472, 13.894954], [10.285375, 5.312657, 15.977238], [10.037656, 3.10644, 15.977238], [7.417431, 13.391751, 13.894954], [5.273273, 13.878568, 13.894954], [15.881547, 13.391752, 15.977238], [4.34834, 11.185536, 15.977238], [14.956613, 10.69872, 13.894954], [12.812456, 11.185536, 13.894954], [12.135242, 10.698721, 15.977238], [11.887523, 8.492504, 15.977238]]}, "relaxed": {"symbols": ["Cd", "Cd", "Se", "Se", "Se", "Se", "Se", "Se", "P", "P", "Cd", "Cd", "Se", "Se", "Se", "Se", "Se", "Se", "P", "P", "Cd", "Cd", "Se", "Se", "Se", "Se", "Se", "Se", "P", "P", "Cd", "Cd", "Se", "Se", "Se", "Se", "Se", "Se", "P", "P", "Cd", "Cd", "Se", "Se", "Se", "Se", "Se", "Se", "P", "P", "P", "P", "P", "P", "P", "P", "P", "P", "P", "P", "P", "P", "P", "P", "P", "P", "P", "P", "P", "P", "P", "P", "P", "P", "P", "P", "P", "P", "P", "P", "P", "P", "P", "P", "P", "P", "P", "P", "P", "P", "P", "P", "P", "P", "P", "P", "P", "P"], "cell": [[11.285487, 0.0, 0.0], [5.5496, 16.158191, 0.0], [0.0, 0.0, 23.215447]], "positions": [[11.206114, 12.923351, 8.842842], [7.446, 12.927611, 8.736311], [11.139112, 10.76815, 7.006507], [9.297004, 11.788927, 10.568106], [9.39408, 7.608616, 7.005719], [11.173587, 8.69497, 10.569768], [7.551751, 8.626183, 10.581827], [7.514464, 10.702943, 7.001087], [9.344103, 9.696414, 7.652031], [9.340258, 9.699299, 9.916784], [11.239151, 6.460096, 8.845907], [7.489382, 6.466342, 8.730644], [11.176332, 4.304719, 7.004162], [9.334653, 5.31332, 10.576785], [9.434637, 1.142741, 7.003253], [11.21791, 2.223363, 10.579187], [7.597185, 2.148414, 10.569985], [7.554489, 4.237032, 7.005572], [9.385886, 3.228943, 7.652426], [9.387222, 3.228538, 9.918269], [5.594598, 9.695829, 8.8457], [13.108848, 9.696505, 8.725165], [5.516311, 7.536594, 7.002088], [3.683206, 8.550814, 10.557592], [3.770445, 4.374412, 7.00429], [5.56311, 5.453968, 10.552973], [1.931639, 5.384984, 10.55618], [13.176788, 7.469429, 7.009038], [3.725728, 6.461657, 7.649683], [3.725692, 6.461852, 9.912025], [5.625975, 3.226091, 8.841096], [1.857281, 3.226379, 8.727356], [5.552585, 1.072773, 7.007356], [3.717002, 2.080388, 10.570472], [9.354917, 14.069522, 7.0], [11.143785, 15.147494, 10.554568], [7.51699, 15.082758, 10.580223], [1.927876, 1.005194, 7.005667], [9.308873, 16.154299, 7.650872], [9.304877, 16.152903, 9.914631], [16.831495, 16.155905, 8.85463], [7.528933, 0.001227, 8.728505], [5.479822, 14.000958, 7.00746], [14.921414, 15.011455, 10.586967], [3.735252, 10.840134, 7.00605], [5.5195, 11.917341, 10.582394], [13.183984, 11.84865, 10.570177], [13.14121, 13.932632, 7.010459], [14.974999, 12.926366, 7.656576], [14.976601, 12.927791, 9.922647], [9.355499, 2.619987, 14.093965], [7.206411, 3.116468, 14.109251], [6.539852, 2.615935, 16.193042], [6.292626, 0.422552, 16.187954], [11.171351, 16.084764, 14.105004], [3.475806, 0.427247, 14.093015], [8.340752, 16.078786, 16.171495], [8.096445, 13.888062, 16.176051], [11.225145, 7.99808, 14.122349], [9.077344, 8.493818, 14.106426], [8.390342, 7.998576, 16.183198], [8.140321, 5.808451, 16.181113], [7.453764, 5.309359, 14.10167], [5.306296, 5.803493, 14.123654], [4.643424, 5.309226, 16.208397], [4.395689, 3.115553, 16.198898], [3.727218, 2.624945, 14.113951], [1.580497, 3.12059, 14.099812], [12.178085, 2.612103, 16.17485], [0.647878, 0.420847, 16.172972], [5.522477, 16.079206, 14.088216], [9.110851, 0.423535, 14.088396], [13.985947, 16.079557, 16.173272], [13.739212, 13.888794, 16.175747], [13.060896, 13.384733, 14.093406], [10.914151, 13.885356, 14.095609], [10.239623, 13.386775, 16.178323], [9.992466, 11.194821, 16.191796], [9.322672, 10.686189, 14.110308], [7.174941, 11.186993, 14.090112], [6.492322, 10.693635, 16.170778], [6.248685, 8.502777, 16.174738], [5.56204, 7.994871, 14.097404], [3.41358, 8.491201, 14.122691], [2.751276, 8.000428, 16.208969], [2.498903, 5.80767, 16.215447], [1.832851, 5.313222, 14.131828], [10.972238, 5.807518, 14.10635], [10.281581, 5.304372, 16.179922], [10.035068, 3.113915, 16.177521], [7.42054, 13.382605, 14.092759], [5.272808, 13.883077, 14.092163], [15.882856, 13.387447, 16.17496], [4.350233, 11.196171, 16.173719], [14.951059, 10.685043, 14.094715], [12.804165, 11.186789, 14.102552], [12.137018, 10.695684, 16.188192], [11.892297, 8.502091, 16.202743]]}}, "notes_on_the_results": {"warnings": ["One barrier is too near zero for this method to settle the type of alignment."]}, "run_times": ["r²SCAN+rVV10 relaxation of a free sheet in VASP, on 5×5 k-points (10 atoms): 875 s on 16 vCPUs (AMD EPYC).", "r²SCAN and HSE06 bands of a free sheet in VASP, on 6×6 k-points (10 atoms): 151 s on 60 vCPUs (AMD EPYC).", "r²SCAN bands of a free sheet with spin–orbit coupling in VASP, on 6×6 k-points (10 atoms): 87 s on 60 vCPUs (AMD EPYC).", "r²SCAN+rVV10 relaxation of a free sheet in VASP, on 10×7 k-points (4 atoms): 327 s on 16 vCPUs (Intel Xeon).", "r²SCAN and HSE06 bands of a free sheet in VASP, on 14×10 k-points (4 atoms): 232 s on 16 vCPUs (AMD EPYC).", "r²SCAN bands of a free sheet with spin–orbit coupling in VASP, on 42×30 k-points (4 atoms): 852 s on 16 vCPUs (AMD EPYC).", "r²SCAN+rVV10 search for the stack's spacing in VASP, on 2×2 k-points (98 atoms): 2,202 s on 60 vCPUs (Intel Xeon).", "r²SCAN+rVV10 relaxation of the stack in VASP, on 2×2 k-points, 2 runs (98 atoms): 683 to 1,416 s each on 60 vCPUs (Intel Xeon).", "r²SCAN+rVV10 energy and dipole of the stack in VASP, on 2×2 k-points (98 atoms): 788 s on 60 vCPUs (AMD EPYC).", "r²SCAN+rVV10 energy and dipole of the stack's lower sheet in VASP, on 2×2 k-points (50 atoms): 854 s on 60 vCPUs (AMD EPYC).", "r²SCAN+rVV10 energy and dipole of the stack's upper sheet in VASP, on 2×2 k-points (48 atoms): 277 s on 60 vCPUs (Intel Xeon)."]}